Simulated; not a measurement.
{"formula": "CaZnO2", "space_group": "Pna2_1", "property": "second-order optical susceptibility", "method": {"name": "r²SCAN perturbation theory to third order, for the electrons at low frequency with the ions held", "program": "The DFT code, with our own scripts for the figures over directions", "known_error": "In our tests on 17 crystals with gaps over 1.5 eV in r²SCAN, a main entry was typically 15% from the one measured with infrared light and at worst 3 times it, in NaNO₂, and small entries were far rougher."}, "notes": ["The response has local fields but no excitons, and keeps r²SCAN's own gap, which is about 2.7 eV on its k-mesh, though a mesh can miss the band edges.", "d is half of χ⁽²⁾, in Voigt's notation with x, y and z along a, b and c. Symmetry, and Kleinman's at low frequency, gives the entries that aren't listed, and all change sign in the inverted crystal.", "A powder's d is Kurtz and Perry's root mean square over orientations, which ignores phase matching. The largest d is a size, without its sign.", "r²SCAN can make the gap of an oxide of Zn far too narrow and the electrons' response too large, as in our tests it made ZnO's d₃₃ three times what Zu et al. (arXiv:2304.14532) measured.", "The remaining notes are on the crystal's structure and ground state.", "The gap in r²SCAN is typically 20 to 30% too narrow, by our tests."], "caution": "The crystal's structure or ground state is in some doubt; see the notes after the results.", "structure": {"cell": {"a": 6.136, "b": 7.158, "c": 5.151}, "sites": [["Ca", "4a", 0.1047, 0.1218, 0], ["Zn", "4a", 0.0729, 0.6293, 0.019], ["O", "4a", 0.047, 0.6073, 0.4016], ["O", "4a", 0.1031, 0.1405, 0.4508]], "relaxed_in": "r²SCAN", "starting_structure": "a calculated one from the Alexandria database"}, "values": {"powder_d_pm_per_V": 1.89, "largest_d_with_pump_and_harmonic_polarised_alike_pm_per_V": 3.99, "light_polarised_for_that_d": "along c", "d_pm_per_V": {"d33": -3.99, "d31": -0.63, "d32": -0.32}, "refractive_indices_for_light_polarised": {"along a": 1.903, "along b": 1.871, "along c": 1.872}, "miller_ratio_pm_per_V": 0.115}, "ground_state": {"method": "r²SCAN", "program": "dft", "energy_above_hull_meV_per_atom": 91, "magnetic_order": "none"}, "notes_on_the_results": {"notes": ["Miller's ratio is the powder's d over the cube of the mean linear susceptibility. The run bounds its own numerical error at 0.01 pm/V in an entry of d.", "The remaining notes are on the crystal's structure and ground state.", "Another structure of this formula, one built by analogy with a form of SrZnO₂, in space group Pnma, lies 57 meV per atom below the crystal."]}, "run_times": {"this_property": ["r²SCAN DFPT Raman tensors and χ⁽²⁾ with their ground state (16 atoms, 80 k-points, further k-points of its own for the field's response): 1.7 min on 16 vCPUs (AMD EPYC)."]}}